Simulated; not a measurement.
{"formula": "Sc4GeSe3", "space_group": "I4/mmm", "property": "plasma frequency and Fermi velocity", "method": {"name": "r²SCAN", "program": "The DFT code and BoltzTraP2 26.3.1", "known_error": "In our tests on 28 metals, its plasma frequencies missed the measured ones by 13% in the median and were mostly too high, most of all in the magnets Fe and FeSn, at 1.7 and 2.6 times the measured."}, "notes": ["BoltzTraP2 interpolated the bands from 301 irreducible k-points. The sums over the Fermi surface are at 300 K, without spin–orbit coupling. The plasma frequency is Drude's, unscreened. All electrons are taken to have one mean free path λ, which isn't calculated. Correlations that make electrons heavier are left out."], "values": {"plasma_frequency_eV": 4.16, "rms_fermi_velocity_1e5_m_per_s": 5.74, "resistivity_times_mean_free_path_1e-16_ohm_m2": 17.0, "lowest_plasma_frequency_eV": 3.5, "highest_plasma_frequency_eV": 4.45, "resistivity_times_mean_free_path_along_best_axis_1e-16_ohm_m2": 15.2, "resistivity_times_mean_free_path_along_worst_axis_1e-16_ohm_m2": 22.1}, "structure": {"cell": {"a": 5.463, "c": 11.009}, "sites": [["Sc", "4c", 0, 0.5, 0], ["Sc", "4e", 0, 0, 0.2401], ["Ge", "2a", 0, 0, 0], ["Se", "2b", 0, 0, 0.5], ["Se", "4d", 0, 0.5, 0.25]], "relaxed_in": "r²SCAN", "starting_structure": "a calculated one from the Alexandria database"}, "ground_state": {"method": "r²SCAN", "program": "dft", "energy_above_hull_meV_per_atom": 0, "magnetic_order": "none"}, "notes_on_the_results": {"notes": ["The plasma frequency is 4.45 eV in the ab plane and 3.50 along c, with a root mean square of 4.16.", "The resistivity times λ is 15.2 × 10⁻¹⁶ Ω m² in the ab plane and 22.1 along c, with a harmonic mean of 17.0."]}, "run_times": {"this_property": ["r²SCAN single point with band energies, 2 runs (8 atoms, 245 k-points): 10 s (bands at 50 k-points) and 15 s (bands at 153 k-points) on 4 vCPUs (AMD EPYC).", "r²SCAN single point with band energies, 3 runs (8 atoms, 245 k-points): from 9 s (bands at 301 k-points) to 10 s (bands at 320 k-points) on 16 vCPUs (AMD EPYC), summing to 29 s.", "BoltzTraP2, band interpolation and Boltzmann transport, 3 runs (8 atoms, 5 bands): from 6 s (301 irreducible k-points) to 7 s (153 irreducible k-points) on 4 vCPUs (AMD EPYC), summing to 20 s.", "Together these used 11 vCPU-minutes."]}}